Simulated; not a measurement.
{"formula": "YGaI", "space_group": "P-3m1", "property": "electron–phonon coupling and superconductivity", "method": {"name": "Harmonic phonons and their coupling to the electrons by linear response in PBEsol, with spin–orbit coupling, and then the isotropic Eliashberg equations, with an assumed μ* of 0.13, the conventional value (arXiv:cond-mat/9604124), which we take at the phonons' root mean square energy", "program": "dft", "known_error": "In our tests on 11 heavy superconductors it gave 0.4 to 3.4 times the measured transition temperatures, and typically 0.8 times."}, "notes": ["The mesh of phonons stands for a supercell 11 Å wide. The electrons' smearing of 0.4 eV, with which the phonons were calculated, can hide a weak charge-density wave. For the sums over the Fermi surface, the phonons and their coupling were interpolated onto a much denser mesh.", "A transition temperature of zero means that none was found down to 0.1 K.", "It's in PBEsol since we don't run r²SCAN's linear response with spin–orbit coupling."], "caution": "Some of these results are doubtful; see the notes after them.", "values": {"electron_phonon_coupling_lambda": 0.18, "lambda_by_the_element_that_moves": {"Y": 0.06, "Ga": 0.07, "I": 0.05}, "three_lowest_branches_share_of_lambda_percent": 10, "most_strongly_coupled_share_of_the_zone_that_gives_half_of_lambda_percent": 23, "superconducting_temperature_K": 0.0, "superconducting_temperature_at_other_mu_star_K": {"0.10": 0, "0.16": 0}, "superconducting_temperature_anisotropic_K": 0.0, "sommerfeld_coefficient_with_phonon_enhancement_mJ_per_K2_per_mol_of_formula_units": 2.5, "states_of_both_spins_at_fermi_level_per_eV_per_atom": 0.29, "plasma_energy_eV": 1.7, "root_mean_square_fermi_speed_1e6_m_per_s": 0.32, "coupling_weighted_logarithmic_mean_phonon_energy_meV": 15, "coupling_weighted_root_mean_square_phonon_energy_meV": 17, "lambda_times_mean_square_phonon_energy_meV2": 54, "phonon_energy_below_which_half_of_lambda_lies_meV": 16, "highest_phonon_energy_meV": 32}, "structure": {"cell": {"a": 4.158, "c": 11.46}, "sites": [["Y", "2c", 0, 0, 0.1756], ["Ga", "2d", "1/3", "2/3", 0.0286], ["I", "2d", "1/3", "2/3", 0.6499]], "relaxed_in": "r²SCAN+rVV10", "starting_structure": "a calculated one from the Materials Project"}, "ground_state": {"method": "r²SCAN+rVV10", "program": "dft", "energy_above_hull_meV_per_atom": 0, "magnetic_order": "none"}, "notes_on_the_results": {"notes": ["The values aren't for the structure given, but for the one to which it relaxes again in PBEsol without dispersion forces or spin–orbit coupling, where its volume is 1.2% smaller.", "The density of states is averaged over much less than 0.1 eV, and a mean over that range differs from it.", "With an eighth of the points on the mesh for the Fermi surface, λ comes out within 1%. The full mesh's density of states is within 3% of the converged one. The phonons' own mesh wasn't refined. The phonons were calculated directly at none of the wavevectors that would double the primitive cell, so an instability there could be missed."]}, "run_times": {"this_property": ["PBEsol single point (6 atoms, 72 k-points): 6 s on 4 vCPUs (Intel Xeon).", "PBEsol relaxation, 2 runs (6 atoms): 17 s (243 k-points, 7 steps) and 39 s (576 k-points, 6 steps) on 4 vCPUs (Intel Xeon).", "PBEsol+SOC DFPT electron–phonon coupling with its ground state, Boltzmann resistivity and Eliashberg equations (6 atoms, 243 k-points, 9-point q-mesh, 4,608-point fine k- and q-mesh): 63 min on 60 vCPUs (Intel Xeon).", "Together these used 63 vCPU-hours."]}}